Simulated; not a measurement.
{"material": "Cu(111) on Li₃PO₄(110) (lithiophosphate structure)", "family": "metal films on oxides and halides", "design": {"metal": "Cu(111)", "substrate": "Li3PO4(110)"}, "interface": "Cu(111) on Li₃PO₄(110) (lithiophosphate structure)", "metal_structure": "fcc", "model": "A clean film on a clean face, at 0 K. It is strained to a common cell with at least six of its atoms to a layer, and never to a smaller one or a multiple of that, even where the two lattices match, so it usually meets the face at many different sites. The work of adhesion is the work to part them, or twice the metal's surface energy if that is less. The contact angle follows from it by the Young–Dupré equation.", "method": "r²SCAN+rVV10 with PAW at 450 eV, in the DFT code. The learned potential PET-MAD searched for the face's reconstruction and the film's placing, and DFT relaxed the lowest that it found, with the ceramic's lower half held and the film's outer layers rigid. There is no dipole correction. Each material's crystal and surface energy, and an insulator's band edges, were calculated once beforehand, and aren't among this design's timed runs.", "check_against_measurements": {"summary": "The work of adhesion was compared with published wetting, mostly read at second hand (Harding 1970, Ogino 1973, Li 1992, Gladkikh 2015, and others). Nearly all is of liquid drops, whose works were divided by 0.78, the median ratio of the liquids' measured tensions to the calculated surface energies. On 46 pairs, changes were 0.73 J/m² off, against 0.84 for predicting none, but changes of substrate alone were no better than predicting none, and Fe, Co and Ni on silica came out about 1 J/m² too low. So the least change is supported only for a change of metal. A single contact angle, fitted to all pairs, does better, at 0.60. Pairs that reacted in the laboratory were left out, though some are allowed here, such as Ti on MgO. The angle was not scored, and the height and the barrier are unchecked. Three pairs that were found later, on Y₂O₃ and BaTiO₃, were missed by 0.4 to 0.6 J/m², and leave those figures nearly as they are. Only 16 of the listed crystals were compared, so the rest are unchecked, as are films of Sb, Bi and compounds.", "properties": {"work of adhesion": {"bar": "missed, with an error in a change of 0.73 J/m² where at most 0.45 was allowed, and 73% of signs right where 80% were needed", "least_change_taken_as_resolved": "0.8 J/m²"}}, "failed": {"a work of adhesion's change between two substrates": "an error in a change of 0.68 J/m², against a bar of 0.45 and 0.60 for predicting no change"}}, "known_limit": "The work to part is the strained film's, while the metal's surface energy is the unstrained one. The contact angle, the cap on the work of adhesion and any interface energy therefore mix the two, and may be biased where the strain changes the film's area by over 5%, as it does in this cell. The size of that bias wasn't calculated.", "work_of_adhesion_J_per_m2": 0.48, "work_to_part_J_per_m2": 0.48, "work_to_part_before_sides_relax_J_per_m2": 0.57, "work_to_part_by_PET_MAD_J_per_m2": 0.27, "given_back_as_sides_relax_J_per_m2": {"film": 0.05, "ceramic": 0.03}, "contact_angle_degrees": 138, "metal_surface_energy_J_per_m2": 1.85, "ceramic_surface_energy_mean_of_both_faces_J_per_m2": 0.68, "first_layer_above_highest_ceramic_atom_angstrom": 2.26, "first_layer_to_nearest_ceramic_atom": {"Cu–Li": {"least_angstrom": 2.52, "mean_angstrom": 3.03, "film_atoms": 13, "film_atoms_near_the_least": 6, "near_means_within_angstrom": 0.35}, "Cu–O": {"least_angstrom": 2.19, "mean_angstrom": 3.08, "film_atoms": 13, "film_atoms_near_the_least": 2, "near_means_within_angstrom": 0.35}, "Cu–P": {"least_angstrom": 3.26, "mean_angstrom": 4.08, "film_atoms": 13, "film_atoms_near_the_least": 3, "near_means_within_angstrom": 0.35}}, "in_the_top_angstrom_of_a_cell_of_the_bare_face": "3 Li and 3 O", "area_angstrom2": 76.8, "film_principal_strains": [0.0605, 0.0147], "angle_as_laid_between_film_shortest_in_plane_bond_and_face_shortest_repeat_degrees": 13.3, "k_mesh": [3, 3, 1], "electron_barrier_with_HSE06_edges_eV": 4.59, "ceramic_HSE06_gap_on_its_mesh_eV": 8.09, "barrier_range_over_the_middle_atoms_eV": 0.22, "barrier_definition": "The bulk's HSE06 conduction edge, lined up on the electrostatic potential at the slab's middle atoms, less the slab's r²SCAN+rVV10 Fermi level. The range is the span of those atoms' line-ups. That span is between single sites of a thin, relaxed slab, and isn't the mean's error. In 173 test designs the innermost atoms alone moved the mean by at most about 0.25 eV.", "bulk_HSE06_and_r2SCAN_edges_seconds_on_16_CPUs": 37, "crystals": ["Li₃PO₄ is indexed in Pmn21, with a = 6.056 Å, b = 5.193 Å, c = 4.814 Å, as DFT relaxed it. It started from the Crystallography Open Database's entry 9012500, which PET-MAD relaxed first."], "structure_relaxed_by_PET_MAD": {"cell_angstrom": [[-7.978, 4.814, 0.0], [-7.978, -4.814, 0.0], [0.0, 0.0, 30.115]], "elements": ["Li", "Li", "O", "O", "Li", "Li", "O", "O", "Li", "Li", "O", "O", "P", "P", "O", "O", "O", "O", "P", "P", "O", "O", "Li", "Li", "O", "O", "Li", "Li", "O", "O", "Li", "Li", "Li", "Li", "O", "O", "Li", "Li", "O", "O", "Li", "Li", "O", "O", "P", "P", "O", "O", "O", "O", "P", "P", "O", "O", "Li", "Li", "O", "O", "Li", "Li", "O", "O", "Li", "Li", "Li", "Li", "O", "O", "Li", "Li", "O", "O", "Li", "Li", "O", "O", "P", "P", "O", "O", "O", "O", "P", "P", "O", "O", "Li", "Li", "O", "O", "Li", "Li", "O", "O", "Li", "Li", "Cu", "Cu", "Cu", "Cu", "Cu", "Cu", "Cu", "Cu", "Cu", "Cu", "Cu", "Cu", "Cu", "Cu", "Cu", "Cu", "Cu", "Cu", "Cu", "Cu", "Cu", "Cu", "Cu", "Cu", "Cu", "Cu", "Cu", "Cu", "Cu", "Cu", "Cu", "Cu", "Cu", "Cu", "Cu", "Cu", "Cu", "Cu", "Cu", "Cu", "Cu", "Cu", "Cu", "Cu", "Cu", "Cu", "Cu", "Cu", "Cu", "Cu", "Cu", "Cu"], "positions_angstrom": [[-8.407, -2.452, 5.5], [-8.407, 2.362, 5.5], [-8.675, -4.318, 5.542], [-8.675, 0.496, 5.542], [-14.866, -0.051, 5.764], [-6.888, -0.051, 5.764], [-6.638, 2.904, 5.896], [-6.638, -1.911, 5.896], [-11.325, -2.441, 6.387], [-11.325, 2.373, 6.387], [-3.081, 0.528, 6.429], [-11.059, 0.528, 6.429], [-9.641, -0.01, 6.629], [-1.663, -0.01, 6.629], [-9.677, -1.566, 6.589], [-9.677, 3.248, 6.589], [-6.134, 0.833, 7.226], [-14.112, 0.833, 7.226], [-6.155, 2.376, 7.259], [-6.155, -2.438, 7.259], [-12.704, -1.925, 7.559], [-4.726, -1.925, 7.559], [-12.446, 0.008, 7.633], [-4.468, 0.008, 7.633], [-1.143, 0.432, 8.03], [-9.121, 0.432, 8.03], [-9.005, -2.399, 8.252], [-9.005, 2.416, 8.252], [-7.118, 2.849, 8.376], [-7.118, -1.965, 8.376], [-15.261, 0.006, 8.583], [-7.283, 0.006, 8.583], [-11.905, -2.409, 9.32], [-11.905, 2.405, 9.32], [-4.097, 0.448, 9.508], [-12.075, 0.448, 9.508], [-10.184, -0.006, 9.596], [-2.206, -0.006, 9.596], [-10.039, -1.944, 9.834], [-10.039, 2.87, 9.834], [-6.733, 2.399, 10.225], [-6.733, -2.415, 10.225], [-6.485, 0.468, 10.342], [-14.463, 0.468, 10.342], [-13.03, -0.046, 10.616], [-5.052, -0.046, 10.616], [-13.049, -1.589, 10.638], [-5.071, -1.589, 10.638], [-1.557, 0.816, 11.19], [-9.536, 0.819, 11.188], [-9.554, -2.457, 11.21], [-9.554, 2.36, 11.213], [-8.121, -1.944, 11.489], [-8.122, 2.875, 11.494], [-15.852, -0.013, 11.596], [-7.875, -0.014, 11.583], [-4.566, 0.462, 11.998], [-12.547, 0.462, 12.0], [-4.414, 2.4, 12.223], [-4.41, -2.416, 12.227], [-10.509, -1.966, 12.322], [-10.506, 2.85, 12.33], [-10.676, -0.003, 12.512], [-2.702, -0.006, 12.513], [-7.326, 2.408, 13.241], [-7.32, -2.413, 13.231], [-7.479, 0.442, 13.42], [-7.489, -4.381, 13.452], [-13.57, 0.004, 13.562], [-5.586, -0.015, 13.547], [-5.484, 2.854, 13.824], [-5.478, -1.977, 13.821], [-10.107, -2.422, 14.172], [-10.124, 2.424, 14.217], [-1.905, 0.451, 14.288], [-9.87, 0.49, 14.277], [-8.438, -0.03, 14.538], [-0.468, -0.037, 14.573], [-8.462, -1.572, 14.57], [-8.439, 3.235, 14.637], [-4.869, 0.818, 15.177], [-12.904, 0.821, 15.23], [-4.896, 2.364, 15.169], [-4.958, -2.446, 15.204], [-11.474, -1.888, 15.38], [-3.555, -1.9, 15.457], [-11.209, -0.023, 15.538], [-3.226, -0.047, 15.582], [-7.917, 0.495, 15.892], [-7.95, -4.287, 15.925], [-7.736, 2.338, 16.13], [-7.81, -2.418, 16.09], [-5.838, 2.841, 16.328], [-5.96, -1.926, 16.289], [-14.174, -0.076, 16.291], [-6.154, -0.03, 16.271], [-20.498, 0.028, 18.6], [-23.017, 0.725, 18.638], [-17.456, -3.344, 18.584], [-24.824, -1.131, 18.568], [-19.856, -2.616, 18.558], [-19.289, -5.194, 18.588], [-18.682, 1.853, 18.541], [-22.295, -1.886, 18.428], [-21.719, -4.431, 18.722], [-13.236, -2.209, 18.388], [-24.216, -3.766, 18.5], [-15.666, -1.468, 18.67], [-18.089, -0.76, 18.576], [-20.178, 1.485, 20.518], [-14.615, -2.633, 20.56], [-17.111, -1.903, 20.58], [-16.492, -4.495, 20.578], [-19.55, -1.144, 20.56], [-18.949, -3.755, 20.561], [-26.28, -1.534, 20.556], [-22.008, -0.441, 20.532], [-21.369, -2.945, 20.572], [-20.765, -5.661, 20.555], [-23.806, -2.281, 20.49], [-15.261, -0.016, 20.589], [-17.71, 0.712, 20.539], [-11.817, -1.924, 22.559], [-14.272, -1.184, 22.559], [-16.727, -0.443, 22.559], [-16.113, -3.035, 22.559], [-19.182, 0.297, 22.559], [-18.568, -2.295, 22.559], [-17.954, -4.887, 22.559], [-21.636, 1.038, 22.559], [-21.023, -1.554, 22.559], [-20.409, -4.146, 22.559], [-23.477, -0.814, 22.559], [-22.864, -3.406, 22.559], [-25.318, -2.665, 22.559], [-20.614, -0.073, 24.615], [-23.068, 0.668, 24.615], [-17.545, -3.406, 24.615], [-24.909, -1.184, 24.615], [-20.0, -2.665, 24.615], [-19.386, -5.257, 24.615], [-18.772, 1.779, 24.615], [-22.455, -1.924, 24.615], [-21.841, -4.517, 24.615], [-13.249, -2.295, 24.615], [-24.296, -3.776, 24.615], [-15.704, -1.554, 24.615], [-18.159, -0.814, 24.615]]}, "structure_relaxed_by_DFT": {"cell_angstrom": [[-7.978, 4.814, 0.0], [-7.978, -4.814, 0.0], [0.0, 0.0, 30.115]], "elements": ["Li", "Li", "O", "O", "Li", "Li", "O", "O", "Li", "Li", "O", "O", "P", "P", "O", "O", "O", "O", "P", "P", "O", "O", "Li", "Li", "O", "O", "Li", "Li", "O", "O", "Li", "Li", "Li", "Li", "O", "O", "Li", "Li", "O", "O", "Li", "Li", "O", "O", "P", "P", "O", "O", "O", "O", "P", "P", "O", "O", "Li", "Li", "O", "O", "Li", "Li", "O", "O", "Li", "Li", "Li", "Li", "O", "O", "Li", "Li", "O", "O", "Li", "Li", "O", "O", "P", "P", "O", "O", "O", "O", "P", "P", "O", "O", "Li", "Li", "O", "O", "Li", "Li", "O", "O", "Li", "Li", "Cu", "Cu", "Cu", "Cu", "Cu", "Cu", "Cu", "Cu", "Cu", "Cu", "Cu", "Cu", "Cu", "Cu", "Cu", "Cu", "Cu", "Cu", "Cu", "Cu", "Cu", "Cu", "Cu", "Cu", "Cu", "Cu", "Cu", "Cu", "Cu", "Cu", "Cu", "Cu", "Cu", "Cu", "Cu", "Cu", "Cu", "Cu", "Cu", "Cu", "Cu", "Cu", "Cu", "Cu", "Cu", "Cu", "Cu", "Cu", "Cu", "Cu", "Cu", "Cu"], "positions_angstrom": [[-8.407, -2.452, 5.5], [-8.407, 2.362, 5.5], [-8.675, -4.318, 5.542], [-8.675, 0.496, 5.542], [-14.866, -0.051, 5.764], [-6.888, -0.051, 5.764], [-6.638, 2.904, 5.896], [-6.638, -1.911, 5.896], [-11.325, -2.441, 6.387], [-11.325, 2.373, 6.387], [-3.081, 0.528, 6.429], [-11.059, 0.528, 6.429], [-9.641, -0.01, 6.629], [-1.663, -0.01, 6.629], [-9.677, -1.566, 6.589], [-9.677, 3.248, 6.589], [-6.134, 0.833, 7.226], [-14.112, 0.833, 7.226], [-6.155, 2.376, 7.259], [-6.155, -2.438, 7.259], [-12.704, -1.925, 7.559], [-4.726, -1.925, 7.559], [-12.446, 0.008, 7.633], [-4.468, 0.008, 7.633], [-1.143, 0.432, 8.03], [-9.121, 0.432, 8.03], [-9.005, -2.399, 8.252], [-9.005, 2.416, 8.252], [-7.118, 2.849, 8.376], [-7.118, -1.965, 8.376], [-15.261, 0.006, 8.583], [-7.283, 0.006, 8.583], [-11.905, -2.409, 9.32], [-11.905, 2.405, 9.32], [-4.097, 0.448, 9.508], [-12.075, 0.448, 9.508], [-10.184, -0.006, 9.596], [-2.206, -0.006, 9.596], [-10.039, -1.944, 9.834], [-10.039, 2.87, 9.834], [-6.733, 2.399, 10.225], [-6.733, -2.415, 10.225], [-6.485, 0.468, 10.342], [-14.463, 0.468, 10.342], [-13.03, -0.046, 10.616], [-5.052, -0.046, 10.616], [-13.049, -1.589, 10.638], [-5.071, -1.589, 10.638], [-1.559, 0.812, 11.189], [-9.537, 0.814, 11.187], [-9.554, -2.459, 11.208], [-9.555, 2.357, 11.211], [-8.121, -1.946, 11.485], [-8.122, 2.871, 11.489], [-15.854, -0.017, 11.59], [-7.876, -0.016, 11.583], [-4.565, 0.464, 11.996], [-12.544, 0.463, 11.998], [-4.415, 2.4, 12.224], [-4.411, -2.417, 12.226], [-10.508, -1.966, 12.321], [-10.505, 2.848, 12.328], [-10.678, -0.006, 12.518], [-2.704, -0.009, 12.517], [-7.322, 2.399, 13.239], [-7.318, -2.422, 13.228], [-7.479, 0.435, 13.412], [-7.489, -4.389, 13.432], [-13.571, -0.001, 13.558], [-5.587, -0.014, 13.547], [-5.482, 2.851, 13.813], [-5.478, -1.977, 13.804], [-10.109, -2.424, 14.177], [-10.124, 2.413, 14.212], [-1.901, 0.45, 14.28], [-9.866, 0.482, 14.274], [-8.434, -0.039, 14.536], [-0.464, -0.043, 14.56], [-8.457, -1.582, 14.564], [-8.44, 3.227, 14.619], [-4.865, 0.814, 15.165], [-12.901, 0.818, 15.208], [-4.9, 2.363, 15.164], [-4.958, -2.447, 15.188], [-11.477, -1.888, 15.375], [-3.552, -1.904, 15.435], [-11.208, -0.021, 15.544], [-3.22, -0.05, 15.577], [-7.91, 0.488, 15.885], [-7.936, -4.297, 15.904], [-7.748, 2.338, 16.124], [-7.804, -2.426, 16.091], [-5.851, 2.836, 16.311], [-5.955, -1.931, 16.27], [-14.165, -0.08, 16.279], [-6.142, -0.034, 16.266], [-20.506, 0.021, 18.603], [-23.014, 0.724, 18.638], [-17.456, -3.34, 18.578], [-24.828, -1.127, 18.569], [-19.859, -2.61, 18.561], [-19.286, -5.191, 18.596], [-18.684, 1.854, 18.536], [-22.304, -1.881, 18.45], [-21.721, -4.427, 18.719], [-13.225, -2.212, 18.402], [-24.218, -3.748, 18.531], [-15.668, -1.455, 18.668], [-18.089, -0.748, 18.57], [-20.173, 1.485, 20.514], [-14.62, -2.625, 20.548], [-17.111, -1.896, 20.567], [-16.492, -4.489, 20.566], [-19.544, -1.146, 20.552], [-18.943, -3.748, 20.554], [-26.281, -1.533, 20.549], [-22.001, -0.431, 20.53], [-21.368, -2.944, 20.562], [-20.765, -5.656, 20.546], [-23.809, -2.267, 20.496], [-15.257, -0.012, 20.58], [-17.71, 0.711, 20.536], [-11.802, -1.915, 22.535], [-14.257, -1.174, 22.535], [-16.712, -0.433, 22.535], [-16.098, -3.026, 22.535], [-19.167, 0.307, 22.535], [-18.553, -2.285, 22.535], [-17.939, -4.877, 22.535], [-21.622, 1.048, 22.535], [-21.008, -1.544, 22.535], [-20.394, -4.136, 22.535], [-23.463, -0.804, 22.535], [-22.849, -3.396, 22.535], [-25.304, -2.655, 22.535], [-20.599, -0.063, 24.591], [-23.054, 0.678, 24.591], [-17.53, -3.396, 24.591], [-24.895, -1.174, 24.591], [-19.985, -2.655, 24.591], [-19.371, -5.248, 24.591], [-18.758, 1.788, 24.591], [-22.44, -1.915, 24.591], [-21.826, -4.507, 24.591], [-13.234, -2.285, 24.591], [-24.281, -3.766, 24.591], [-15.689, -1.544, 24.591], [-18.144, -0.804, 24.591]]}, "run_times": ["search of a film's placings with PET-MAD (148 atoms): 227 s on 16 vCPUs (AMD EPYC).", "r²SCAN+rVV10 relaxation of a slab, 5 runs (52 to 148 atoms): 69 to 343 s each on 16 vCPUs (AMD EPYC, Intel Xeon).", "r²SCAN+rVV10 levels of a slab (148 atoms): 101 s on 16 vCPUs (AMD EPYC)."]}